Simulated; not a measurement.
{"formula": "Mg5PdAu2", "space_group": "Pbam", "property": "orbital make-up of the electronic states", "method": {"name": "r²SCAN, with Löwdin's projections of the states", "program": "our DFT code", "known_error": "In our tests on 61 crystals, our DFT code and VASP agreed within 0.05 eV on a centre and 1 point on a share nine times in ten, but another choice of orbitals often changes a share by 10 to 60% of itself, and typically moves a centre by 0.1 eV, or by 0.3 for an early metal's d and 0.7 for a metal's p."}, "notes": ["Our DFT code projects the states on free atoms' orbitals, made orthogonal by Löwdin's method, and our own script averages over energy, so counts and shares are approximate.", "A shell's centre is the mean energy of the middle 80% of its filled states, over all its element's atoms, and its marks are the means around their 10% and 90% points. Its count includes its share of the bonds, so a formally empty shell has one too.", "Energies are from the Fermi level, and states are counted down to −12 eV. A shell may have gaps between its marks, so its centre is a mean and needn't be a level. Weight in a distant band can pull a mark far out, and the centre too.", "Densities of states are of both spins, and are converged to about 5%, except beside narrow peaks and in dips. Those at the Fermi level are averaged over about 0.1 eV, so beside a steep edge they take in its tail.", "These states are calculated without spin–orbit coupling, which would split Au 5d."], "caution": "Some of these results are doubtful; see the notes after them.", "values": {"filled_shells": {"Pd 4d": {"electrons_per_atom": 9.7, "centre_eV": -3.21, "lower_mark_eV": -4.3, "upper_mark_eV": -2.4}, "Au 5d": {"electrons_per_atom": 9.8, "centre_eV": -5.14, "lower_mark_eV": -5.7, "upper_mark_eV": -4.1}}, "states_at_the_fermi_level_per_eV_per_atom": 0.34, "mean_states_per_eV_per_atom_in_ranges_from_the_fermi_level": {"−1.5 to 0 eV": 0.3, "−0.3 to 0 eV": 0.33, "0 to 0.3 eV": 0.32, "0 to 1.5 eV": 0.28}, "shares_at_the_fermi_level_percent": {"Pd 4d": 6, "Au 5d": 3, "the rest": 91}, "states_at_the_fermi_level_per_eV_per_atom_of_its_element": {"Pd 4d": 0.15, "Au 5d": 0.046}}, "structure": {"cell": {"a": 5.74, "b": 11.196, "c": 4.445}, "sites": [["Mg", "2a", 0, 0, 0], ["Mg", "4g", 0.1076, 0.2669, 0], ["Mg", "4h", 0.1719, 0.6073, 0.5], ["Pd", "2c", 0, 0.5, 0], ["Au", "4h", 0.1583, 0.8634, 0.5]], "relaxed_in": "r²SCAN", "starting_structure": "a calculated one from the Alexandria database"}, "ground_state": {"method": "r²SCAN", "program": "our DFT code", "energy_above_hull_meV_per_atom": 33, "magnetic_order": "none"}, "notes_on_the_results": {"notes": ["Within 1.5 eV of the Fermi level the density of states, per eV and atom and averaged over about 0.1 eV, is highest (0.35) at −0.10 eV. Within 1.5 eV of the Fermi level it is lowest (0.25) at +1.30 eV.", "The rest of the states lies in shells that aren't named, such as most elements' outer s, or in no orbital, as between the atoms. At the Fermi level it is so large that the named shells are a poor description. Most metals' empty p shells aren't projected on, so their neighbours' counts and shares take in part of that weight."]}, "run_times": {"this_property": ["Our DFT code, r²SCAN single point with density of states (16 atoms, 192 k-points, 1,080-point k-mesh for the density of states): 50 s on 16 vCPUs (AMD EPYC)."]}}